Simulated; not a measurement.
{"formula": "CaMn2O4", "space_group": "Pbcm", "property": "sound speeds, the Debye temperature, and rough estimates of the thermal conductivity", "method": {"name": "Christoffel's equation for sound, starting from the crystal as relaxed in AM05", "program": "VASP 6.6.1", "run_in": "AM05", "by_quantity": ["Debye temperature, longitudinal speed of sound, transverse speed of sound: AM05, from the elastic constants"], "in_general": "The elastic constants, from strained cells in the ground state's own method, give the speeds and the Debye temperature. Cahill's model gives the conductivity of a glass, and Slack's formula a rough one for the crystal, with no scattering calculated and the anharmonicity guessed from Poisson's ratio. In our test on 51 measured crystals, with r²SCAN's elastic constants, Slack's was typically off by a factor of 2.6, either way. The ground state's own program gives the stresses. Our own scripts fit the elastic constants to them, and apply the published formulas."}, "values": {"longitudinal_sound_speed_of_a_polycrystal_in_km/s": 6.35, "shear_sound_speed_of_a_polycrystal_in_km/s": 3.74, "Debye_mean_of_the_sound_speeds_in_km/s": 4.1, "highest_sound_speed_in_any_direction_in_km/s": 7.92, "lowest_sound_speed_in_any_direction_in_km/s": 3.4, "acoustic_impedance_of_a_polycrystal_in_MRayl": 30.1, "Debye_temperature_from_the_elastic_constants_in_K": 554, "least_lattice_thermal_conductivity_at_300_K_by_Cahill's_model_in_W/(m_K)": 1.3, "lattice_thermal_conductivity_at_300_K_by_Slack's_formula_in_W/(m_K)": 6.5}, "structure": {"cell": {"a": 3.174, "b": 9.841, "c": 9.61}, "sites": [["Ca", "4d", 0.1722, 0.1466, 0.25], ["Mn", "8e", 0.3105, 0.6152, 0.5675], ["O", "4c", 0.0822, 0.25, 0], ["O", "4d", 0.3142, 0.8178, 0.25], ["O", "8e", 0.3115, 0.5285, 0.1075]], "relaxed_in": "AM05", "starting_structure": "a measured one from the Crystallography Open Database"}, "notes_on_the_results": {"notes": ["Sound, from the elastic constants by VASP's AM05: in a polycrystal 6.35 km/s lengthwise and 3.74 in shear, from a bulk modulus of 103 GPa, a shear modulus of 66.2 GPa and a density of 4.73 g/cm³. Its acoustic impedance is 30.1 MRayl.", "The three waves' speeds in km/s are 5.54, 3.55 and 3.49 along a; 5.89, 4.19 and 3.49 along b; 7.92, 4.19 and 3.55 along c. Over all directions they range from 3.40 to 7.92.", "Debye temperature: 554 K, from a mean speed of 4.10 km/s, which is over the single crystal's directions and weights the slowest waves most.", "Cahill's model gives 1.30 W/(m K) at 300 K for the conductivity that its lattice would have as a glass, which is roughly the least that it could have.", "Slack's formula gives 6.5 W/(m K) at 300 K, for 28 atoms in the primitive cell and a Grüneisen parameter of 1.43, which is only guessed from Poisson's ratio, 0.23. No scattering of phonons was calculated."]}, "run_times": {"this_calculation": ["The learned potential PET-OMat, finite-difference Hessian to precondition DFT's relaxation, 7 runs (56 atoms): 16 to 20 s each on 4 vCPUs, summing to 2.1 min.", "VASP, AM05 relaxation in a fixed cell for the elastic constants, 7 runs (56 atoms, 45 k-points, spin-polarised): from 50 min (4 steps) to 1.8 h (6 steps) on 32 vCPUs, summing to 9.5 h.", "Together these used 305 vCPU-hours."]}}